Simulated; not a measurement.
{"formula": "C2H8NBr", "space_group": "P2_1/m", "property": "orbital make-up of the electronic states", "method": {"name": "r²SCAN+rVV10, with Löwdin's projections of the states", "program": "our DFT code", "known_error": "In our tests on 61 crystals, our DFT code and VASP agreed within 0.05 eV on a centre and 1 point on a share nine times in ten, but another choice of orbitals often changes a share by 10 to 60% of itself, and typically moves a centre by 0.1 eV, or by 0.3 for an early metal's d and 0.7 for a metal's p."}, "notes": ["Our DFT code projects the states on free atoms' orbitals, made orthogonal by Löwdin's method, and our own script averages over energy, so counts and shares are approximate.", "A shell's centre is the mean energy of the middle 80% of its filled states, over all its element's atoms, and its marks are the means around their 10% and 90% points. Its count includes its share of the bonds, so a formally empty shell has one too.", "What a shell has below the lowest energy that is counted, as in the 2s bands of N, O and F, is left out, so its count can be short.", "Energies are from the valence-band top, and states are counted down to −12 eV. A shell may have gaps between its marks, so its centre is a mean and needn't be a level. Weight in a distant band can pull a mark far out, and the centre too.", "The shares of the highest filled and the lowest empty state are means over any states that are degenerate with them. Those within 0.3 eV can differ, since a flatter band nearby can outweigh that state.", "These states are calculated without spin–orbit coupling, which would split Br 4p.", "The remaining notes are on the crystal's structure and ground state.", "In a crystal of molecules, the gap in r²SCAN+rVV10 was typically 35 to 45% narrower than by G₀W₀ in our tests."], "caution": "Some of these results are doubtful; see the notes after them.", "structure": {"cell": {"a": 4.459, "b": 6.12, "c": 8.189, "beta": 91.77}, "sites": [["C", "2e", 0.0667, 0.25, 0.2064], ["C", "2e", 0.855, 0.25, 0.0586], ["H", "2e", 0.0369, 0.25, 0.462], ["H", "2e", 0.9814, 0.25, 0.9466], ["H", "4f", 0.2086, 0.1046, 0.2109], ["H", "4f", 0.2394, 0.6121, 0.6347], ["H", "4f", 0.288, 0.6051, 0.9423], ["N", "2e", 0.894, 0.25, 0.3594], ["Br", "2e", 0.4077, 0.25, 0.6656]], "relaxed_in": "r²SCAN+rVV10", "starting_structure": "a calculated one from the Materials Project"}, "values": {"filled_shells": {"C 2p": {"electrons_per_atom": 3.1, "centre_eV": -4.52, "lower_mark_eV": -8.0, "upper_mark_eV": -2.9}, "H 1s": {"electrons_per_atom": 0.6, "centre_eV": -5.5, "lower_mark_eV": -9.8, "upper_mark_eV": -2.9}, "N 2p": {"electrons_per_atom": 3.9, "centre_eV": -7.5, "lower_mark_eV": -9.2, "upper_mark_eV": -4.1}, "Br 4p": {"electrons_per_atom": 5.7, "centre_eV": -0.5, "lower_mark_eV": -1.0, "upper_mark_eV": -0.1}}, "shares_within_0.3_eV_of_the_valence_band_top_percent": {"Br 4p": 95, "C 2p": 2, "N 2p": 2, "H 1s": 1, "the rest": 1}, "shares_within_0.3_eV_of_the_conduction_band_bottom_percent": {"H 1s": 47, "C 2p": 10, "Br 4p": 2, "N 2p": 1, "the rest": 40}, "shares_of_the_highest_filled_state_percent": {"Br 4p": 97, "C 2p": 2, "N 2p": 1, "the rest": 1}, "shares_of_the_lowest_empty_state_percent": {"H 1s": 48, "C 2p": 10, "Br 4p": 2, "N 2p": 1, "the rest": 40}}, "ground_state": {"method": "r²SCAN+rVV10", "program": "our DFT code", "energy_above_hull_meV_per_atom": 47, "magnetic_order": "none"}, "notes_on_the_results": {"notes": ["The rest of the states lies in shells that aren't named, such as most elements' outer s, or in no orbital, as between the atoms. At the conduction-band bottom it is so large that the named shells are a poor description.", "The remaining notes are on the crystal's structure and ground state.", "Learned potentials relaxed some other structures of this formula and put them higher, and DFT didn't calculate them, so one may still be lower."]}, "run_times": {"this_property": ["Our DFT code, r²SCAN+rVV10 single point with density of states (24 atoms, 72 k-points, 819-point k-mesh for the density of states): 20 s on 16 vCPUs (AMD EPYC)."]}}